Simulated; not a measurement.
{"formula": "RbCdIn6", "space_group": "P4/mmm", "property": "electric field gradients and quadrupole couplings", "method": {"name": "r²SCAN", "program": "dft", "known_error": "In our tests on 74 crystals, 83 quadrupole couplings of various elements lay typically 10% from the measured ones, and within 25% four times in five, though small ones can be far off."}, "notes": ["The gradients are for atoms at rest. Vzz is the tensor's principal value of largest size. A coupling is the size of eQVzz/h, for the isotope's tabulated quadrupole moment Q (Stone, IAEA, INDC(NDS)-0833, 2021). A site's number counts its element's sites in the structure's order.", "Spin–orbit coupling is left out, which can move the gradients at and beside In. In our tests it moved some heavy elements' by next to nothing, and Bi's in Bi₂Se₃ by over half."], "caution": "Some of these results are doubtful; see the notes after them.", "values": {"sites": {"Rb": {"Vzz_1e21_V_per_m2": 0.32, "asymmetry": 0.0, "isotope": "87Rb", "quadrupole_coupling_size_MHz": 1.04, "highest_NQR_line_MHz": 0.522}, "Cd": {"Vzz_1e21_V_per_m2": 1.55, "asymmetry": 0.0}, "In1": {"Vzz_1e21_V_per_m2": -4.09, "asymmetry": 0.0, "Vzz_axis": "along c (towards a neighbouring In)", "isotope": "115In", "quadrupole_coupling_size_MHz": 76.4, "highest_NQR_line_MHz": 12.7}, "In2": {"Vzz_1e21_V_per_m2": -5.28, "asymmetry": 0.56, "Vzz_axis": "along c (towards a neighbouring In)", "isotope": "115In", "quadrupole_coupling_size_MHz": 98.6, "highest_NQR_line_MHz": 16.0}}}, "structure": {"cell": {"a": 5.134, "c": 9.048}, "sites": [["Rb", "1a", 0, 0, 0], ["Cd", "1b", 0, 0, 0.5], ["In", "2h", 0.5, 0.5, 0.1594], ["In", "4i", 0, 0.5, 0.3284]], "relaxed_in": "r²SCAN", "starting_structure": "a calculated one from the Alexandria database"}, "ground_state": {"method": "r²SCAN", "program": "dft", "energy_above_hull_meV_per_atom": 1, "magnetic_order": "none"}, "notes_on_the_results": {"notes": ["By Löwdin's projections, In1's p orbital along the axis of Vzz holds 0.76 electrons, and the two across it 0.72 each on average; In2's p orbital along the axis of Vzz holds 0.73 electrons, and the two across it 0.66 each on average. These counts move charge from anions to cations, so they compare only between sites with like neighbours, and to about 0.03 electron. In our tests an imbalance of under 0.2 electron followed the gradient poorly.", "At Rb and Cd, a coarser mesh of k-points may change the gradient by up to a quarter, or by 0.04 × 10²¹ V/m² where it is small."]}, "run_times": {"this_property": ["r²SCAN single point with electric field gradients (8 atoms, 1,690 k-points): 17 s on 16 vCPUs (Intel Xeon).", "r²SCAN single point with electric field gradients (8 atoms, 810 k-points): 35 s on 4 vCPUs (Intel Xeon).", "r²SCAN single point (8 atoms, 384 k-points): 36 s on 4 vCPUs (Intel Xeon).", "Together these used 9.3 vCPU-minutes."]}}